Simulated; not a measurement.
{"formula": "K2LiNbO4", "space_group": "C2/m", "property": "band gap", "method": {"name": "HSE06, without phonons or spin–orbit coupling, but for the values that name the coupling", "program": "dft"}, "caution": "The crystal's structure or ground state is in some doubt; see the notes after the results.", "values": {"band_gap_eV": 5.8, "gap_type": "direct", "valence_top_at": "Γ", "conduction_bottom_at": "Γ", "least_direct_gap_eV": 5.8, "band_gap_with_spin_orbit_eV": 5.8}, "structure": {"cell": {"a": 8.389, "b": 7.797, "c": 8.239, "beta": 89.21}, "sites": [["K", "4g", 0, 0.2233, 0], ["K", "4i", 0.2629, 0, 0.28], ["Li", "4h", 0, 0.1756, 0.5], ["Nb", "4i", 0.3125, 0, 0.7242], ["O", "4i", 0.1489, 0, 0.577], ["O", "4i", 0.2459, 0, 0.9417], ["O", "8j", 0.0606, 0.308, 0.3057]], "relaxed_in": "r²SCAN", "starting_structure": "a calculated one from the Open Quantum Materials Database"}, "ground_state": {"method": "r²SCAN", "program": "dft", "energy_above_hull_meV_per_atom": 7, "band_gap_eV": 4.84, "magnetic_order": "none"}, "notes_on_the_results": {"notes": ["Spin–orbit coupling doesn't change the gap in r²SCAN on this structure, and so is taken not to change HSE06's.", "The remaining notes are on the crystal's structure and ground state.", "The crystal's relaxation moved far from the starting structure."], "on_the_method": {"known_error": "In our tests on 35 oxides of early transition metals to which it gave over 4 eV, HSE06's gap was always wider than the measured one, mostly an edge of absorption, by 1.0 eV on average."}}, "run_times": {"this_property": ["HSE06 single point with band energies (16 atoms, 30 k-points, bands at 5 k-points): 21 s on 16 vCPUs (Intel Xeon).", "r²SCAN+SOC single point with band energies (16 atoms, 32 k-points, with a search for the band edges over many further k-points): 14 s on 16 vCPUs (Intel Xeon).", "Together these used 9.3 vCPU-minutes.", "Of these, the runs added for a study of the band edges with spin–orbit coupling (methods run: r²SCAN+SOC) used 3.7 vCPU-minutes.", "A calculation may also rest on runs that weren't added for it."]}}